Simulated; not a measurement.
{"fragment": "H", "formula": "H", "covered_by": "hfac*, 3 in the cell, or 1.9 a nm²", "abbreviations": {"hfac": "hexafluoroacetylacetonate, C5HO2F6"}, "face": "Ir(111)", "about": "Part of a network of reactions for the thermal atomic layer deposition of Ir on itself. The slab was cut from the crystal at rev-vdW-DF2's lattice (a = 3.859 Å), and is 11.1 Å thick, with its lowest 67% of atoms held. In rev-vdW-DF2's tests of this slab with Cl, CO and an adatom, a finer k-mesh than the energies' moved an energy of adsorption by up to 0.02 eV (1.0%), a wider cell (where the site was the same) by 0.05 eV (2.3%), and more held layers by 0.06 eV (2.9%), where the percentages are of those energies' mean size.", "method": "Plane-wave PAW DFT in our DFT code. rev-vdW-DF2 made the structures and vibrations, from starts that learned potentials proposed, and r²SCAN+rVV10, optB88-vdW and RPBE are single points on those structures. optB88-vdW is close kin to rev-vdW-DF2, so their agreement shows little. RPBE has no dispersion, so it binds large fragments too weakly, to the slab and to each other. A star marks what is adsorbed. Energies are electronic, with no zero-point energy unless they say so. PET-MAD ran with D3 dispersion. The slab is Ir150, with its lowest 100 atoms held, in a cell of 1.61 nm² by 30 Å, with a dipole correction. Its k-mesh is 2×2 shifted for structures and 3×3 shifted for energies, which are extrapolated from a Gaussian smearing of 0.2 eV. Each energy had a search for lower electronic states. rev-vdW-DF2's also tested for a magnet, and the other methods have spin only where it found one. In a bond or a structure the slab's atoms are marked (s) and the layer's (l), and z is from the slab's highest atom under the layer alone. Atoms count as bonded within 1.22 times the sum of their covalent radii plus 0.1 Å, and hollows of different stacking aren't told apart. Wavenumbers are with the slab held still, so by the reduced mass the stretch of a bond to one of its atoms is too low, by up to about half where that atom is much the lighter. The layer is held still too, so the stretch of a heavy atom's bond to one of its light atoms can be several times too low. The layer's copies are spectators, and whatever the equation names is added to them. Every structure has that same count, which stay whole on the slab but are arranged anew, and its energy is taken against the layer alone, as its own search arranged it, which needn't be the lowest way. What is added can squeeze the spectators into the rest of a small cell, which can cost more than on a wide face at this coverage. Only a metal atom that is added, bare or in a complex, may bond to spectators, and not if one of its ligands is their like. Any other bond to one counts as another species, and so as another step. Whether such a layer would form, or last at a process's temperature, isn't tested here.", "the_layer_alone_in_rev-vdW-DF2": {"copies_by_their_bonds": {"C to 1 Ir (×2); O to 1 Ir (×2)": 3}}, "known_errors": ["Against 9 binding energies of H, O and small molecules on Ru, Rh and Ir, derived from measurements, the mean absolute error was 0.33 eV (29% of the mean size) in rev-vdW-DF2, 0.49 (43%) in r²SCAN+rVV10, 0.33 (29%) in optB88-vdW and 0.29 (25%) in RPBE. In rev-vdW-DF2, all of them were too strong. RPBE's error is mostly that of NH₃ and two alkanes, which it binds too weakly or not at all. In rev-vdW-DF2, 7 differences between them of over 0.2 eV (0.61 on average) were 25% off, and 100% had the right sign. So rev-vdW-DF2 missed our pass mark (0.2 eV and 25%, with differences under 50% off and 85% right in sign). Trends between faces are barely tested. No measured case had a halogen, a precursor or a large ligand, or was on Mo or a compound.", "That check is of clean faces. Among spectators only two values were checked, water's binding among O on Ru and CO's barrier to burning among O on Rh (with 0.44 of a layer, against the measured 0.5), and the mean absolute error was 0.18 eV (20% of the mean size) in rev-vdW-DF2, 0.33 (37%) in r²SCAN+rVV10, 0.18 (21%) in optB88-vdW and 0.27 (30%) in RPBE. These are too few for a pass.", "A lower arrangement may exist. A fragment that is no step's reactant has seldom had such a start.", "Of 161 random states and tops on covered faces, a search twice as long from another seed found one lower by over 0.1 eV for 29 (18%), by 1.12 eV at most, and only a higher one for 25. It found one for 1 of the 2 that had none.", "In 14 random cases with no spin in the narrower cells, VASP's r²SCAN+rVV10 gave the saddles' heights over their two ends within 0.008 eV of this program's on average (1.0% of their mean size), and 0.04 eV at worst."], "search": "The learned potential PET-MAD relaxed 73 starts, and then 32 changes to the lowest. Some were set aside, as a spectator broke up (7 starts); it bonded to a spectator (5 starts). Another learned potential relaxed the lowest again. DFT relaxed 4 of the proposed structures.", "reaction": "0.5 H2(g) → H*", "its_energy_eV": {"covered": {"rev-vdW-DF2": -0.47, "r²SCAN+rVV10": -0.57, "optB88-vdW": -0.44, "RPBE": -0.31, "range": "0.26 eV, 58% of their mean size (0.13 eV without RPBE)", "signs": "agree"}, "clean": {"rev-vdW-DF2": -0.5, "r²SCAN+rVV10": -0.62, "optB88-vdW": -0.47, "RPBE": -0.37}}, "rise_from_the_clean_face_eV": {"rev-vdW-DF2": 0.04, "r²SCAN+rVV10": 0.05, "optB88-vdW": 0.03, "RPBE": 0.07, "range": "0.04 eV, of values near zero (0.02 eV without RPBE)", "signs": "too near zero to tell"}, "in_rev-vdW-DF2": {"bonded": "H to 1 Ir", "bonded_on_the_clean_face": "H to 1 Ir", "bonds_to_the_slab_Å": {"H1–Ir(s)": [1.6]}, "bader_charge_e": -0.03, "work_function_eV": {"the_layer_alone": 6.14, "with_it": 6.14}, "wavenumbers_cm-1": "408 451 2143", "to_the_nearest_spectators_Å": ["H1–F(l) 2.55", "H1–F(l) 3.33", "H1–F(l) 3.35"], "structure_Å": "H1 0.00 0.00 1.55; Ir(s) -0.02 0.00 -0.04; F(l) -0.74 -1.62 3.39; F(l) 0.17 3.02 2.95; F(l) 2.45 1.15 3.53"}, "notes": ["Some of the clean face's values are from a cell of another width."], "run_times": ["a search for a fragment's layers with the learned potential PET-MAD (234 atoms): 5,997 s on 16 vCPUs (AMD EPYC).", "anneals by molecular dynamics, and relaxations with a learned potential, and not DFT (192 atoms): 169 s on one shared H100.", "relaxations with a learned potential, and not DFT, 2 runs (192 to 193 atoms): 1 to 3 s each on one shared H100.", "rev-vdW-DF2 relaxation of a slab in our DFT code, 8 runs (192 to 193 atoms): 288 to 725 s each on 16 vCPUs (AMD EPYC, Intel Xeon).", "a run of our DFT code that needed more memory, 4 runs (192 to 193 atoms): 367 to 1,123 s each on 16 vCPUs (AMD EPYC, Intel Xeon).", "a run of our DFT code that needed more memory (192 atoms): 1,212 s on 32 vCPUs (AMD EPYC).", "rev-vdW-DF2 single point on a slab in our DFT code, with a search for lower electronic states (192 atoms): 1,584 s on 60 vCPUs (Intel Xeon).", "a search for a fragment's poses with the learned potential PET-MAD (151 atoms): 114 s on 16 vCPUs (AMD EPYC).", "a search for a fragment's poses among spectators with the learned potential PET-MAD (193 atoms): 721 s on 16 vCPUs (AMD EPYC).", "rev-vdW-DF2 single point on a slab in our DFT code, with a search for lower electronic states, 3 runs (192 to 193 atoms): 772 to 1,171 s each on 32 vCPUs (AMD EPYC).", "r²SCAN+rVV10 single point on a slab in our DFT code, with a search for lower electronic states, 2 runs (192 to 193 atoms): 935 to 1,039 s each on 16 vCPUs (AMD EPYC).", "optB88-vdW single point on a slab in our DFT code, with a search for lower electronic states, 2 runs (192 to 193 atoms): 357 to 693 s each on 16 vCPUs (AMD EPYC, Intel Xeon).", "RPBE single point on a slab in our DFT code, with a search for lower electronic states, 2 runs (192 to 193 atoms): 267 to 304 s each on 16 vCPUs (AMD EPYC, Intel Xeon).", "rev-vdW-DF2 single point on a slab in our DFT code, with a search for lower electronic states (192 atoms): 203 s on 16 vCPUs (AMD EPYC).", "rev-vdW-DF2 force constants of an adsorbate by finite differences in our DFT code (193 atoms): 323 s on 16 vCPUs (AMD EPYC)."]}